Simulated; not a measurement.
{"defect": "a dangling bond on Si, backed by two O and one Si", "passivant": "CH₃", "place": "1.4 Å into the amorphous SiO₂ from interface 1, Si(110) under SiO₂", "stack": "SiO₂ on Si(110)", "series": ["one dangling bond's passivants (at H123, a dangling bond on Si, backed by two O and one Si) in a stack of SiO₂ on Si(110), by the passivant", "CH₃, at the dangling bond that H123 leaves in a stack of SiO₂ on Si(110), and in stacks of the same bonding, by the channel's share of Ge"], "model": "The clean cell has 231 atoms and is 10.9 × 11.5 Å in the plane. It repeats 19 Å of Si and 12 Å of amorphous SiO₂, with no vacuum. In the plane the Si has r²SCAN's lattice constant (a = 5.444 Å). The film is one small, fully bonded network of about 2.3 g/cm³, which stands in for the glass. The channel's atoms with one, two and three bonds to O number 10, 1 and 0 at interface 1, and 10, 0 and 0 at interface 2. The cell is one of 48 networks that were annealed by switching bonds under a model of springs, with six H atoms on chosen sorts of site. The learned potential PET-MAD relaxed the lowest, and r²SCAN chose among eight for a low energy, a clean gap, a small field in the channel and a usual density. The cell was aged until 47 anneals and pushes with PET-MAD proposed nothing that r²SCAN put 0.01 eV lower. r²SCAN then relaxed its atoms and its period. A real interface has many local structures, and this is only one.", "method": "Plane-wave PAW DFT in our DFT code, with waves that fade out about a cutoff of 510 eV and end at 561, the one k-point (¼, ¼, ¼) and 0.01 eV of Gaussian smearing. The meta-GGA r²SCAN and the screened hybrid HSE06 each relaxed all the atoms, at a fixed lattice. The learned potential PET-MAD, which knows no charge, relaxed 12 starts of the bare defect and 70 with the passivant, and proposed their forms. Rough neutral single points, and then the relaxed states' orbitals, suggested which charges could be stable with the Fermi level between about -1.6 and 2.7 eV on HSE06's scale below. No charge past ±4 was tried, nor past ±2 in a cell that differs from the clean one only by an O atom or an added H. r²SCAN relaxed the likeliest forms, and any that were built by rule, with the charge +1, 0 or −1 when bare and 0 with the passivant. In each charge that the passivated one held, it also relaxed any new form among the lowest two that another learned potential found from those forms and 32 or more distortions. For the passivated defect that search had two rounds, whose starts and forms are counted together, repeats included. The second had more and other distortions, and handed up to twice as many forms to r²SCAN. HSE06 relaxed the lowest of them, and further starts. Each charge's lowest state was then solved again with a free spin and a search for lower electronic states. A charge counts only if it stays at the defect, and its periodic images are removed by this study's own solution of Komsa and Pasquarello's model for layered dielectrics. The single points are only of the charges that HSE06 holds. So small a cell can't show a shallow level. A layer's band edges are calculated apart, in the same functional on a k-mesh, and lined up by the potential at its inner atoms. They are the bulk material's, and lack a thin layer's confinement, though a monolayer's are those of the lone sheet. A crystal's have r²SCAN's shift from spin–orbit coupling, which nothing else has, and a glass's lie in the tails of its bands. No energy has vibrations or temperature.", "known_errors": "Against 10 measured activation energies of H₂'s reaction with dangling bonds and of the H's loss, with zero-point terms, HSE06 was 0.35 eV off on average (16% of their size). That missed our marks, but beat predicting no change between like cases. The others' mean misses were: HISS 0.36 eV (17%), r²SCAN 0.39 eV (18%). At the Si and Ge of a channel, its barriers counted from H₂ in the gas were on average 0.33 eV too low (21%), and its energies to free an H atom 0.48 eV too high (18%). Some of the measured barriers count from H₂ dissolved in the oxide, which could move that first error by 0.1 eV (6%) either way. Those are all in Si, SiGe, SiC or SiO₂, and no other material's, passivant's or step's energy was checked. r²SCAN's anharmonic X–H stretches were on average 2.6% from 12 measured ones, some of them on free surfaces. That failed our check, as it did no better between like cases than predicting no change. Against 10 measured levels of dangling bonds at Si and SiC under SiO₂, HSE06 was 0.58 eV off on average (28% of the gap). That failed our check, as it did no better between like cases than predicting no change. On Si its +1/0 levels were on average 0.31 eV too low (28%), and its 0/−1 levels 0.13 eV too high (12%). On SiC those of a C adatom over a second-layer C, which may not be the measured centre, were 2.01 eV too high (62%). Against 46 measured levels of main-group defects in bulk crystals, placed in the middle of such stacks' channels, HSE06 gave a value for 43, and was 0.13 eV off on average (7% of the gap). That missed our marks, but beat predicting no change between like cases. Against 24 measured levels of transition metals placed likewise, HSE06 was 0.18 eV off on average (13% of the gap). That passed our check. Against 9 measured levels in insulators, which are less surely assigned, HSE06 gave a value for 7, and was 0.54 eV off on average (8% of the insulator's calculated gap), mostly too low. That missed our marks, but beat predicting no change between like cases. Against 36 measured valence offsets at insulators, HSE06 was 0.73 eV off on average (36% of their size), mostly too low. That missed our marks, but beat predicting no change between like cases. HSE06's isotropic hyperfine couplings were a median of 22% from 9 measured ones. That missed our marks, but beat predicting no change between like cases. This stack's HSE06 barrier for holes from Si into amorphous SiO₂, as a mean over its interfaces, is 0.91 eV (20%) under the median of 4 laboratories' measurements. This stack's HSE06 barrier for electrons from the valence edge of Si into amorphous SiO₂, as a mean over its interfaces, is 0.33 eV (8%) under the median of 2 laboratories' measurements. A 4×4 k-mesh moved r²SCAN's formation energies of seven defects by up to 0.03 eV (about 1%) in a stack on Si that is 12 Å wide, and a Si vacancy's by 0.18 eV (about 5%) in one of 11 Å. The search for forms had one round unless the method says two, and it can miss a lower one, above all in a glass. After one round, a harder search put some charge over 0.1 eV lower in r²SCAN in 18 of 70 random defects, by 0.55 eV on average (19% of those formation energies) and up to 1.3. After two, a third round did so in 8 of 50 others, by 0.47 eV on average (23% of those formation energies) and up to 1.0. A state with fewer than two unpaired electrons had our DFT code's light search for lower electronic states, and its standard one lowered none of 180 such states. In 139 defects, VASP's r²SCAN levels on the same structures differed by 0.02 eV on average (0.8% of the first layer's HSE06 gap). In 73 cases drawn at random, a wider search from another seed found a passivated form over 0.1 eV lower in r²SCAN for 21, by up to 3.44 eV (74% of its binding energy). In 69 cases, VASP's r²SCAN binding energy on the same structures differed by 0.03 eV on average (0.5%).", "notes": ["The stack was built round an H atom at this site, so a larger passivant may have less room than one that was there as the insulator grew.", "In each charge the search preferred forms in which the passivant stays as a cap on that atom. One with other bonds can be lower.", "Bare: The defect may have further levels in its own layer's wider gap, since a charge whose orbital lies in the bands of Si can't be kept on it here.", "Bare: At a level outside the gap of Si, one of the two charges would in time give its carrier to those bands. It stays at the defect here, since this thin cell's gap is wider or its own atoms hold it.", "With the passivant: No other charge was run, as no form had an orbital at the defect that could take one in that range. This cell can't show a shallow level.", "With the passivant: The defect may have further levels in its own layer's wider gap, since a charge whose orbital lies in the bands of Si can't be kept on it here."], "conventions": "Edges, levels and orbitals count from each functional's own valence edge of Si, where that layer comes nearest to the bare defect. A built-in field makes that edge vary with depth, which moves any energy that changes the charge. A binding energy is what it takes to remove the passivant, and a reaction energy is negative where passivation gives energy off. A solid element has its r²SCAN structure, a dense k-mesh, and no spin unless it's Cr, Mn, Fe, Co or Ni. An energy at an edge or at mid-gap has the Fermi level there in Si, and each defect in its lowest held charge. Atoms keep their numbers in the clean stack, added ones follow those, and z runs across the layers. Each near atom is at its periodic image nearest the defect, so a bond may cross the cell's edge. An IAO charge is an atom's charge in our DFT code's intrinsic atomic orbitals.", "band_edges_eV": {"HSE06": {"Si": {"valence": 0.0, "conduction": 1.13}, "amorphous SiO₂": {"valence": -3.53, "conduction": 3.94}}, "HISS": {"Si": {"valence": 0.0, "conduction": 1.41}, "amorphous SiO₂": {"valence": -4.02, "conduction": 4.53}}, "TASK": {"Si": {"valence": 0.0, "conduction": 1.0}, "amorphous SiO₂": {"valence": -3.3, "conduction": 5.2}}, "r²SCAN": {"Si": {"valence": 0.0, "conduction": 0.76}, "amorphous SiO₂": {"valence": -2.95, "conduction": 3.41}}, "G₀W₀ from HSE06, in the bulk crystal, on HSE06's scale, with no like correction to the defect's levels": {"known_error": "G₀W₀'s edges aren't shown to be better than the hybrids'. It has no vertex terms or vibrations, its gap of Si is 1.41 eV, or 26% over the 1.12 measured at room temperature, and a start from r²SCAN made seven crystals' gaps 6 to 15% narrower.", "Si": {"valence": -0.55, "conduction": 0.86}}}, "binding_energy_eV": {"against a free CH₃ radical": {"with both in charge 0": {"HSE06": 3.18, "HISS": 3.27, "r²SCAN": 3.2}, "at the valence edge": {"HSE06": 2.57, "HISS": 2.5, "r²SCAN": 2.91}, "at mid-gap": {"HSE06": 3.13, "HISS": 3.2, "r²SCAN": 3.2}, "at the conduction edge": {"HSE06": 3.18, "HISS": 3.27, "r²SCAN": 3.2}}}, "reaction_energy_at_mid-gap_eV": {"exchanging atoms with graphite and H₂ molecules": {"HSE06": -2.02, "HISS": -2.21, "r²SCAN": -2.1}, "from CH₄, giving off 1/2 H₂": {"HSE06": -0.65, "HISS": -0.76, "r²SCAN": -0.86}}, "effect on the gap of Si": {"bare, it has a deep level in the gap; with the passivant, it is neutral across the gap": ["HSE06", "HISS", "r²SCAN"]}, "lowest_held_charges_as_the_Fermi_level_rises_through_that_gap": {"bare": {"HSE06": ["+1", "0"], "HISS": ["+1", "0"], "TASK": ["+1", "0"], "r²SCAN": ["+1", "0"]}, "passivated": {"HSE06": ["0"], "HISS": ["0"], "r²SCAN": ["0"]}}, "charge_transition_levels_eV": {"bare": {"+1/0": {"HSE06": 0.62, "HISS": 0.77, "TASK": 0.24, "r²SCAN": 0.29}, "0/−1": {"HSE06": 1.54, "HISS": 1.91, "TASK": 1.44, "r²SCAN": 1.25}}, "passivated": "No deep level was found."}, "agreement_of_the_functionals": {"spread_of_the_binding_energy_at_mid-gap": "0.07 eV, or 2% of HSE06's binding energy", "all_give_the_reaction_with_the_elements_one_sign": true, "all_give_one_effect_on_the_gap": true}, "bare_at_mid-gap_in_HSE06": [{"charge": "+1", "net_spin_moment_mu_B": 0, "atoms": [{"atom": "Si122", "bonds_angstrom": {"O228": 1.576, "O189": 1.584, "Si113": 2.294}, "bond_angles_degrees": [116.7, 119.7, 123.3], "iao_charge": 1.4, "iao_charge_in_the_clean_stack": 1.2}], "largest_move_of_a_host_atom_angstrom": {"within 5 Å": 0.57, "beyond": 0.2}, "localised_orbitals": [{"eV": 1.14, "spin": "both", "filling": 0.0, "share_on_the_near_atoms": 0.68, "largest_shares": {"Si122": 0.33, "Si113": 0.08, "Si105": 0.06}}], "included_correction_for_periodic_images_eV": 0.07}], "passivated_in_HSE06": [{"charge": "0", "net_spin_moment_mu_B": 0, "atoms": [{"atom": "C232", "bonds_angstrom": {"H234": 1.085, "H233": 1.086, "H235": 1.088, "Si122": 1.825}, "bond_angles_degrees": [105.6, 108.1, 109.5, 110.5, 110.8, 112.2], "iao_charge": -0.83}, {"atom": "H233", "bonds_angstrom": {"C232": 1.086}, "iao_charge": 0.19}, {"atom": "H234", "bonds_angstrom": {"C232": 1.085}, "iao_charge": 0.18}, {"atom": "H235", "bonds_angstrom": {"C232": 1.088}, "iao_charge": 0.2}, {"atom": "Si122", "bonds_angstrom": {"O228": 1.62, "O189": 1.629, "C232": 1.825, "Si113": 2.34}, "bond_angles_degrees": [104.8, 108.4, 110.0, 110.4, 111.4, 111.6], "iao_charge": 1.35, "iao_charge_in_the_clean_stack": 1.2}], "new_bonds_angstrom": {"Si122–C232": 1.83, "C232–H233": 1.09, "C232–H234": 1.09, "C232–H235": 1.09}, "largest_move_of_a_host_atom_angstrom": {"within 5 Å": 0.66, "beyond": 0.16}, "included_correction_for_periodic_images_eV": 0.0, "near_atoms_angstrom": {"C232": [-0.12, 0.04, 0.07], "H235": [0.2, -0.22, 1.08], "H233": [-0.3, 1.11, 0.04], "H234": [-1.04, -0.49, -0.17], "Si122": [1.26, -0.44, -1.02], "O228": [2.38, 0.71, -0.8], "O189": [1.8, -1.9, -0.56], "O163": [-1.86, 0.39, 2.32], "O202": [-1.07, -2.3, 1.61], "O193": [-1.68, 1.69, -1.98], "Si130": [-2.16, -1.2, 2.1], "Si113": [0.54, -0.45, -3.25], "O175": [-3.26, -1.21, 0.89], "Si154": [2.69, 2.28, -0.98], "Si118": [-0.74, 1.54, -3.32], "O207": [-3.52, 1.27, -0.19], "Si155": [-2.76, 2.42, -1.03], "H129": [0.99, 0.82, 3.64], "O205": [-1.53, -2.91, -2.13], "O197": [1.63, 3.11, -1.88], "O177": [-2.08, 3.42, 0.05], "O128": [1.44, 1.64, 3.44], "Si142": [-4.11, -0.23, -0.11], "Si157": [2.67, -3.15, -1.08], "O176": [-4.12, -0.77, -1.63]}}], "hydrogen's_vibrations_in_r²SCAN": {"charge": "0", "stretches_with_only_that_bond's_atoms_moving_per_cm": [{"bond": "C232–H235", "length_angstrom": 1.089, "with_H": {"harmonic": 3106, "anharmonic_fundamental": 2990}, "with_D": {"harmonic": 2280, "anharmonic_fundamental": 2218}}]}, "higher_forms_with_the_passivant": {"charge 0": {"r²SCAN": [{"eV_higher": 0.05, "net_spin_moment_mu_B": 0, "new_bonds_angstrom": {"Si122–C232": 1.83, "C232–H233": 1.09, "C232–H234": 1.09, "C232–H235": 1.09}}]}}, "run_times": ["r²SCAN relaxation in our DFT code, 9 runs (230 to 231 atoms): 48 to 142 s each on 16 vCPUs (AMD EPYC).", "search of the defect's forms with the learned potential PET-MAD, 3 runs (230 to 234 atoms): 171 to 879 s each on 16 vCPUs (AMD EPYC, Intel Xeon).", "r²SCAN single point with a search for lower states in our DFT code, 4 runs (230 to 231 atoms): 84 to 151 s each on 16 vCPUs (AMD EPYC).", "r²SCAN rough single points on the proposed forms in our DFT code, 5 runs (230 to 234 atoms): 53 to 309 s each on 16 vCPUs (AMD EPYC, Intel Xeon, Intel Xeon 6975P-C).", "HSE06 relaxation in our DFT code, 4 runs (230 to 231 atoms): 184 to 386 s each on 16 vCPUs (AMD EPYC).", "HSE06 single point with a search for lower states in our DFT code, 2 runs (231 to 234 atoms): 30 to 36 s each on one H100.", "HSE06 relaxation in our DFT code (230 atoms): 28 s on one H200.", "HSE06 single point with a search for lower states in our DFT code, 3 runs (230 atoms): 28 to 47 s each on one H200.", "HISS single point with a search for lower states in our DFT code, 3 runs (230 atoms): 53 to 62 s each on one H200.", "HISS single point with a search for lower states in our DFT code, 2 runs (231 to 234 atoms): 45 to 59 s each on one H100.", "TASK single point with a search for lower states in our DFT code, 4 runs (230 to 231 atoms): 85 to 161 s each on 16 vCPUs (AMD EPYC).", "r²SCAN relaxation in our DFT code, 7 runs (234 atoms): 11 to 13 s each on one H100.", "relaxations with a learned potential, and not DFT, 2 runs (234 atoms): 9 to 15 s each on one shared H100.", "r²SCAN single point with a search for lower states in our DFT code (234 atoms): 11 s on one H100.", "HSE06 relaxation in our DFT code (234 atoms): 14 s on one H100.", "r²SCAN displacements of hydrogen in our DFT code (234 atoms): 213 s on 16 vCPUs (AMD EPYC)."]}